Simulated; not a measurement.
{"property": "hyperfine couplings of a paramagnetic defect, as ESR and ENDOR would see them", "host": "Hf₀.₅Zr₀.₅O₂ in hafnia's polar orthorhombic form, with Hf and Zr in alternate (001) planes", "formula": "HfZrO4", "defect": "Co on a site of Hf", "symbol": "Co_Hf", "charge": 0, "spin_S": "5/2", "method": "Every coupling is calculated by DFT, and not measured, in the plane-wave PAW program VASP 6.6.1 (a patched build), with the tensors as in Szász, Hornos, Marsman and Gali (Phys. Rev. B 88, 075202). Each is under its method's name: the screened hybrid HSE06; DD-PBE0, an unscreened hybrid with a share of 1/ε∞ = 0.205 of exact exchange (with ε∞ from r²SCAN in our DFT code); the meta-GGA r²SCAN; or the GGA PBEsol. With less exact exchange a trapped carrier tends to spread further. The cell has 144 sites, on r²SCAN's lattice from our DFT code, with the Γ point alone, a cutoff of 400 eV and the PAW files Co_pv, Hf_sv, O and Zr_sv_GW. The starting structure and the spin came from an earlier search over sites, shapes and spins, in r²SCAN and HSE06 in our DFT code. HSE06 relaxed it at that spin, aiming at forces under 0.05 eV/Å. Each method was then made self-consistent at that one structure and spin, from HSE06's orbitals. The contact term includes VASP's perturbative term for the core's polarisation at Co and O, which VASP finds with a GGA's potential in every method. It leaves out the frozen core's polarisation at Hf and Zr. No quadrupole coupling is given for Hf, as the field gradient there depends too much on the PAW file or on spin–orbit coupling. No zero-field splitting is given, since this method can't give one for spins on heavier atoms or on separate anions. The calculation is scalar-relativistic, with no spin–orbit coupling, and so has no g shift and no orbital term. It has no vibrations either. Nuclear spins, moments and abundances are from EasySpin's table, after Stone (IAEA INDC(NDS)-0658 and 0650).", "lab_check": "For transition-metal guests' own nuclei, the method missed its check against 28 measured couplings: HSE06's median error in a coupling's size was 39%, with 8 within 30%. DD-PBE0's was 39%, r²SCAN's 51% and PBEsol's 48%. Even the 16 d³ and d⁵ ions of V to Fe, which have little orbital moment, were all too small in size in HSE06, by 30 to 57%. The 5 d⁷ and d⁸ ions of Co, Ni and Cu, whose orbital term is left out, were all too large, by 15 to 216%. For nuclei other than transition-metal guests' own, the method passed its check against 73 measured couplings of 45 centres: HSE06's median error in a coupling's size was 7%, with 65 within 30%. DD-PBE0's was 7%, r²SCAN's 10% and PBEsol's 19%. HSE06's median error in 16 measured quadrupole couplings' sizes was 8%, and 58 of 71 centres had the point group of their source's model. Signs weren't checked, and many of the measured values were read from abstracts or from others' tables. Another 8 measured centres have no finished calculation.", "known_error": "In tests in HSE06 on a few centres, the largest coupling of the atom with the most spin changed by up to 7% in a cell twice as large (5 centres, in SiC, AlN, Si₃N₄ and HfO₂), by up to 3% with a higher cutoff and finer grids (9 centres), and by under 1% when relaxed further (10). In the first two of those tests, weaker couplings changed by up to 11% and 6%. All of those were at the Γ point. For five more centres in smaller cells of InGaZnO₄, In₂O₃ and ZnO, three of them at a mean-value point, the higher cutoff and finer grids changed none by over 4%. In narrower gaps the spin reaches further, and the errors are larger: for Se⁺ in Si, in PBEsol, 512 sites on a mesh changed the nearest Si's coupling by about 20%, and a weaker one by over a factor of two. Each PAW file was tested on a few small radicals or free ions, against all-electron X2C in PySCF in the same functional, with the coupling's operator by our own code. Each isotope below has VASP's error in a for the worst test with s-like spin, and for the worst with pure p or d spin, whose a comes from polarisation alone, where there was such a test. Those errors are percentages of the all-electron HSE06 value, and a positive one lies on the side away from zero. With p or d spin, much of r²SCAN's and PBEsol's difference from HSE06 in a is this error in the core's treatment, so b and the atoms' spins compare the functionals more fairly. The field gradients weren't tested in that way. Quadrupole couplings of B, Zn, Ga, Ge and In may be somewhat off. Searching 47 defects again, with three times the random moves, found a state that was over 0.1 eV lower at 5 of their 154 stable charges (3%), all in oxides.", "definitions": "Couplings are for H = S·A·I, with the state's whole spin S, and include the sign of the isotope's magnetic moment. The isotropic part a is the contact term. The axial part b is half of the dipolar principal value of largest size, so an axial tensor has a + 2b along its axis and a − b across it. At g = 2, 28.0 MHz splits a line by 1 mT. Vzz is the electric field gradient's principal value of largest size, and η is |Vxx − Vyy|/|Vzz|. In the methods other than HSE06, b and Vzz are from the principal values whose axes lie nearest to HSE06's. An atom's spin is the net spin, in electrons, of all the space that is nearer to it than to any other atom, so a vacancy's is shared among its neighbours. The parts by angular momentum are those within its PAW sphere, which misses much of a diffuse orbital and can take in some of a neighbour's. Places are in Å from the defect's middle. They and the axes are in the Cartesian frame of the primitive cell below. A small v is a vacancy.", "notes": ["The search met a lower state, at this charge or another, in which the host had rearranged further or another defect had formed. That state wasn't taken as a start.", "Another state, with S = 3/2, was relaxed too, and in HSE06 lies 0.30 eV above this one.", "Spin lies in the d shell of Co. Except in high-spin d⁵ and octahedral d³, the missing orbital term can change its couplings by up to a factor of three, or even their sign.", "A small a of Zr is rough, and wasn't used in finding the point group. The couplings were calculated with VASP's fine grid doubled. "], "structure_in_HSE06": {"in_words": "One Co lies on a 7-fold site of Hf, with 6 O at 1.96 to 2.09 Å.", "atoms_as_element_x_y_z_spin": ["Co 0.00 0.00 0.00 3.21", "O 0.35 1.02 1.63 0.19", "O -1.03 1.49 -0.86 0.93", "O 0.83 -1.27 -1.37 0.14", "O -1.50 -0.95 1.02 0.11", "O 1.12 -1.35 1.14 0.10", "O 1.54 1.09 -0.91 0.13", "O -1.89 -1.09 -1.56 0.03"]}, "spin_on_all_atoms_by_element": {"HSE06": {"Co": 3.21, "Hf": 0.0, "O": 1.79, "Zr": 0.0}, "DD-PBE0": {"Co": 3.18, "Hf": 0.0, "O": 1.82, "Zr": 0.0}, "r²SCAN": {"Co": 3.13, "Hf": 0.0, "O": 1.87, "Zr": 0.0}, "PBEsol": {"Co": 3.04, "Hf": 0.01, "O": 1.92, "Zr": 0.03}}, "isotopes": {"⁵⁹Co": {"I": "7/2", "γ/2π_MHz/T": 10.077, "Q_barn": 0.42, "natural_abundance_percent": 100.0, "tests_on_radicals": {"with pure d spin": {"all_electron_a_in_HSE06_MHz": -307, "VASP's_error_percent": {"HSE06": 6, "r²SCAN": 34, "PBEsol": 7}}}}, "¹⁷O": {"I": "5/2", "γ/2π_MHz/T": -5.774, "Q_barn": -0.0256, "natural_abundance_percent": 0.038, "tests_on_radicals": {"with s-like spin": {"all_electron_a_in_HSE06_MHz": -275, "VASP's_error_percent": {"HSE06": 3, "r²SCAN": 15, "PBEsol": 6}}, "with pure p spin": {"all_electron_a_in_HSE06_MHz": -58.8, "VASP's_error_percent": {"HSE06": 5, "r²SCAN": 69, "PBEsol": 19}}, "VASP's_error_in_b_in_HSE06_percent": 2}}, "⁹¹Zr": {"I": "5/2", "γ/2π_MHz/T": -3.975, "Q_barn": -0.176, "natural_abundance_percent": 11.22, "tests_on_radicals": {"with pure d spin": {"all_electron_a_in_HSE06_MHz": 241, "VASP's_error_percent": {"HSE06": 16, "r²SCAN": 58}}, "with s-like spin": {"all_electron_a_in_HSE06_MHz": -255, "VASP's_error_percent": {"HSE06": -12, "r²SCAN": -9, "PBEsol": -10}}, "VASP's_error_in_b_in_HSE06_percent": 0}}, "¹⁷⁷Hf": {"I": "7/2", "γ/2π_MHz/T": 1.728, "Q_barn": 3.37, "natural_abundance_percent": 18.6, "tests_on_radicals": {"with pure d spin": "none", "with s-like spin": {"all_electron_a_in_HSE06_MHz": 511, "VASP's_error_percent": {"HSE06": 10, "r²SCAN": 10, "PBEsol": 12}}, "VASP's_error_in_b_in_HSE06_percent": -7}}}, "about_the_shells": "No symmetry was imposed on the runs. The approximate point group has those of the crystal's operations that keep the nearby atoms within 0.07 Å (0.2 Å in a flexible network, if its bonds match), and the main spins and their couplings within 15%, in HSE06 or on a mesh if one was run. Spins and tensors are averaged over it, since the supercell and its k-point often have less symmetry than the defect. Where they split like nuclei by more than that, the group found is too low. A shell is the nuclei of one element that lie about as far from the defect's middle and whose principal values match within about 5% of the largest, by symmetry or by chance. Its values are their mean, and its place, neighbours and axis are those of one of them. Only the defect's own atoms, those with the most spin and the most strongly coupled are given, and none that lies nearly as close to the defect's image in the next cell. The values are for one frozen structure, whose spin can be gathered on fewer atoms than ESR finds. A real centre that hops or tunnels between like distortions shows their average, and one on another of the host's sites may differ.", "approximate_point_group": "C1", "shells": [{"nucleus": "⁵⁹Co", "count": 1, "role": "the defect's own and the one with the most spin in HSE06", "place_Å": "0.00 0.00 0.00", "neighbours": "6 O at 1.96 to 2.09 Å", "spin_on_each_atom": {"HSE06": 3.212, "DD-PBE0": 3.178, "r²SCAN": 3.126, "PBEsol": 3.045}, "spin_in_its_sphere_in_HSE06": {"s": -0.003, "p": 0.004, "d": 3.172}, "isotropic_a_MHz": {"HSE06": -145, "DD-PBE0": -140, "r²SCAN": -125, "PBEsol": -112}, "core's_part_of_a_in_HSE06_MHz": -167, "axial_b_MHz": {"HSE06": 35.6, "DD-PBE0": 34.2, "r²SCAN": 23.6, "PBEsol": 11.2}, "principal_values_in_HSE06_MHz": [-183, -179, -74.3], "axis_of_b_in_HSE06": "-0.24 0.19 0.95", "quadrupole_coupling_eQVzz/h_MHz": {"HSE06": 199, "DD-PBE0": 190, "r²SCAN": 125, "PBEsol": 51.1}, "η_in_HSE06": 0.27}, {"nucleus": "¹⁷O", "count": 1, "place_Å": "-1.03 1.49 -0.86", "from_the_nearest_atom_with_the_most_spin_Å": 2.0, "neighbours": "1 Co at 2.00 Å, 1 Hf at 2.35 Å and 1 Zr at 2.37 Å", "spin_on_each_atom": {"HSE06": 0.933, "DD-PBE0": 0.914, "r²SCAN": 0.822, "PBEsol": 0.678}, "spin_in_its_sphere_in_HSE06": {"s": 0.018, "p": 0.756}, "isotropic_a_MHz": {"HSE06": -19.9, "DD-PBE0": -19.2, "r²SCAN": -28.8, "PBEsol": -13.8}, "core's_part_of_a_in_HSE06_MHz": 24.2, "axial_b_MHz": {"HSE06": -23.4, "DD-PBE0": -22.7, "r²SCAN": -18.6, "PBEsol": -9.91}, "principal_values_in_HSE06_MHz": [-66.7, 6.82, 0.06], "axis_of_b_in_HSE06": "0.79 0.53 0.30", "quadrupole_coupling_eQVzz/h_MHz": {"HSE06": -13.3, "DD-PBE0": -12.8, "r²SCAN": -9.79, "PBEsol": -3.75}, "η_in_HSE06": 0.22}, {"nucleus": "¹⁷O", "count": 1, "place_Å": "0.35 1.02 1.63", "from_the_nearest_atom_with_the_most_spin_Å": 1.96, "neighbours": "1 Co at 1.96 Å and 2 Zr at 2.05 to 2.17 Å", "spin_on_each_atom": {"HSE06": 0.193, "DD-PBE0": 0.201, "r²SCAN": 0.225, "PBEsol": 0.26}, "spin_in_its_sphere_in_HSE06": {"s": 0.009, "p": 0.162}, "isotropic_a_MHz": {"HSE06": -13.7, "DD-PBE0": -13.4, "r²SCAN": -15.8, "PBEsol": -12.7}, "core's_part_of_a_in_HSE06_MHz": 5.31, "axial_b_MHz": {"HSE06": -4.22, "DD-PBE0": -4.2, "r²SCAN": -4.33, "PBEsol": -3.85}, "principal_values_in_HSE06_MHz": [-22.1, -11.0, -7.99], "axis_of_b_in_HSE06": "0.23 0.54 0.81", "quadrupole_coupling_eQVzz/h_MHz": {"HSE06": -2.95, "DD-PBE0": -2.92, "r²SCAN": -2.91, "PBEsol": -2.79}, "η_in_HSE06": 0.48}, {"nucleus": "¹⁷O", "count": 1, "place_Å": "1.54 1.09 -0.91", "from_the_nearest_atom_with_the_most_spin_Å": 2.09, "neighbours": "1 Hf at 2.02 Å, 1 Co at 2.09 Å and 1 Zr at 2.12 Å", "spin_on_each_atom": {"HSE06": 0.134, "DD-PBE0": 0.14, "r²SCAN": 0.148, "PBEsol": 0.16}, "spin_in_its_sphere_in_HSE06": {"s": 0.008, "p": 0.116}, "isotropic_a_MHz": {"HSE06": -12.2, "DD-PBE0": -12.0, "r²SCAN": -13.0, "PBEsol": -10.9}, "core's_part_of_a_in_HSE06_MHz": 3.74, "axial_b_MHz": {"HSE06": -3.59, "DD-PBE0": -3.65, "r²SCAN": -3.93, "PBEsol": -3.83}, "principal_values_in_HSE06_MHz": [-19.4, -9.65, -7.54], "axis_of_b_in_HSE06": "0.83 0.39 -0.39", "quadrupole_coupling_eQVzz/h_MHz": {"HSE06": -2.33, "DD-PBE0": -2.35, "r²SCAN": -2.52, "PBEsol": -2.6}, "η_in_HSE06": 0.81}, {"nucleus": "¹⁷O", "count": 1, "place_Å": "0.83 -1.27 -1.37", "from_the_nearest_atom_with_the_most_spin_Å": 2.05, "neighbours": "1 Co at 2.05 Å, 2 Zr at 2.13 to 2.25 Å and 1 Hf at 2.26 Å", "spin_on_each_atom": {"HSE06": 0.139, "DD-PBE0": 0.146, "r²SCAN": 0.169, "PBEsol": 0.195}, "spin_in_its_sphere_in_HSE06": {"s": 0.007, "p": 0.117}, "isotropic_a_MHz": {"HSE06": -10.8, "DD-PBE0": -10.6, "r²SCAN": -12.6, "PBEsol": -10.2}, "core's_part_of_a_in_HSE06_MHz": 3.81, "axial_b_MHz": {"HSE06": -4.04, "DD-PBE0": -4.14, "r²SCAN": -4.55, "PBEsol": -4.55}, "principal_values_in_HSE06_MHz": [-18.9, -7.26, -6.19], "axis_of_b_in_HSE06": "-0.31 0.64 0.70", "quadrupole_coupling_eQVzz/h_MHz": {"HSE06": -2.04, "DD-PBE0": -2.07, "r²SCAN": -2.22, "PBEsol": -2.18}, "η_in_HSE06": 0.73}, {"nucleus": "¹⁷O", "count": 1, "place_Å": "1.12 -1.35 1.14", "from_the_nearest_atom_with_the_most_spin_Å": 2.09, "neighbours": "1 Co at 2.09 Å, 1 Hf at 2.10 Å and 2 Zr at 2.12 to 2.23 Å", "spin_on_each_atom": {"HSE06": 0.102, "DD-PBE0": 0.105, "r²SCAN": 0.117, "PBEsol": 0.126}, "spin_in_its_sphere_in_HSE06": {"s": 0.006, "p": 0.09}, "isotropic_a_MHz": {"HSE06": -9.89, "DD-PBE0": -9.78, "r²SCAN": -10.8, "PBEsol": -8.88}, "core's_part_of_a_in_HSE06_MHz": 2.94, "axial_b_MHz": {"HSE06": -4.05, "DD-PBE0": -4.11, "r²SCAN": -4.21, "PBEsol": -3.94}, "principal_values_in_HSE06_MHz": [-18.0, -6.01, -5.67], "axis_of_b_in_HSE06": "-0.52 0.65 -0.56", "quadrupole_coupling_eQVzz/h_MHz": {"HSE06": -1.0, "DD-PBE0": -1.05, "r²SCAN": -1.15, "PBEsol": -1.19}, "η_in_HSE06": 0.86}, {"nucleus": "⁹¹Zr", "count": 1, "place_Å": "-0.51 2.71 2.38", "from_the_nearest_atom_with_the_most_spin_Å": 3.65, "neighbours": "7 O at 2.05 to 2.29 Å", "spin_on_each_atom": {"HSE06": 0.007, "DD-PBE0": 0.008, "r²SCAN": 0.008, "PBEsol": 0.012}, "spin_in_its_sphere_in_HSE06": {"s": 0.002, "p": 0.001, "d": 0.004}, "isotropic_a_MHz": {"HSE06": -2.26, "DD-PBE0": -2.33, "r²SCAN": -2.2, "PBEsol": -2.45}, "axial_b_MHz": {"HSE06": -0.44, "DD-PBE0": -0.46, "r²SCAN": -0.51, "PBEsol": -0.6}, "principal_values_in_HSE06_MHz": [-3.13, -1.97, -1.67], "axis_of_b_in_HSE06": "-0.56 0.82 0.10", "quadrupole_coupling_eQVzz/h_MHz": {"HSE06": 20.9, "DD-PBE0": 20.9, "r²SCAN": 20.7, "PBEsol": 20.5}, "η_in_HSE06": 0.56}, {"nucleus": "¹⁷⁷Hf", "count": 1, "place_Å": "-2.86 2.75 -0.12", "from_the_nearest_atom_with_the_most_spin_Å": 3.97, "neighbours": "7 O at 2.01 to 2.35 Å", "spin_on_each_atom": {"HSE06": -0.009, "DD-PBE0": -0.008, "r²SCAN": -0.007, "PBEsol": -0.002}, "spin_in_its_sphere_in_HSE06": {"d": -0.008}, "isotropic_a_MHz": {"HSE06": -2.29, "DD-PBE0": -2.19, "r²SCAN": -2.04, "PBEsol": -1.11}, "axial_b_MHz": {"HSE06": -0.04, "DD-PBE0": -0.05, "r²SCAN": -0.07, "PBEsol": -0.14}, "principal_values_in_HSE06_MHz": [-2.37, -2.27, -2.21]}], "agreement_between_methods": {"about": "Each is against HSE06. The overlap is 1 − Σ|s − s′|/Σ(|s| + |s′|) over all atoms, and is 1 where their spins are the same. The counts and the mean are over the shells above that have a principal value of 5 MHz or more in HSE06, and the mean is of the changes' sizes, in the principal value whose axis lies nearest to that of HSE06's largest. DD-PBE0 has nearly HSE06's share of exact exchange in this host, so their agreement is little test.", "DD-PBE0": {"overlap_of_the_atoms'_spins": 0.99, "shells_with_the_same_sign_of_a": "6 of 6", "same_strongest_shell": true, "mean_change_in_the_largest_principal_value_percent": 1}, "r²SCAN": {"overlap_of_the_atoms'_spins": 0.96, "shells_with_the_same_sign_of_a": "6 of 6", "same_strongest_shell": true, "mean_change_in_the_largest_principal_value_percent": 9}, "PBEsol": {"overlap_of_the_atoms'_spins": 0.92, "shells_with_the_same_sign_of_a": "6 of 6", "same_strongest_shell": true, "mean_change_in_the_largest_principal_value_percent": 17}}, "host_crystal": {"space_group": "Pc", "primitive_cell_Å": ["0.0000 5.0511 0.0000", "-0.0077 0.0000 5.0781", "5.2654 0.0000 -0.0080"], "supercell_matrix": [[-2, 1, -1], [1, -2, -1], [-1, -2, 1]], "nearest_image_Å": 12.5}, "run_times": ["a rough start in PBEsol or PBEsol+U, an HSE06 relaxation, and the couplings in HSE06 and then in the three other methods, in VASP (144 atoms): 18,958 s on 16 vCPUs (AMD EPYC).", "a rough start in PBEsol or PBEsol+U and an HSE06 relaxation of the other state, in VASP (144 atoms): 8,768 s on 16 vCPUs (AMD EPYC)."]}